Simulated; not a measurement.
{"formula": "Ba5In4Te4S7", "space_group": "Imm2", "property": "piezoelectric response", "method": {"name": "r²SCAN+rVV10, from the Berry phases and stresses of strained cells, the Born charges and the vibrations at Γ, at 0 K, with the response to a field in r²SCAN", "program": "dft", "known_error": "In our tests of r²SCAN on three crystals like wurtzite, d₃₃ was 2 to 20% from the measured one, and a soft crystal's coefficients, or those whose electrons' and atoms' parts largely cancel, can be much further off."}, "notes": ["The coefficients are the independent ones of one domain, in Voigt's notation, with x along a and y in the plane of a and b. e is for a held strain, and d for a free crystal.", "The values leave out spin–orbit coupling.", "The remaining notes are on the crystal's structure and ground state.", "The gap in r²SCAN+rVV10 is typically 20 to 30% too narrow, by our tests."], "caution": "Some of these results are doubtful; see the notes after them.", "values": {"largest_longitudinal_e_C_per_m2": 0.2, "largest_longitudinal_d_pC_per_N": 9.3, "largest_shear_d_pC_per_N": 20.7, "size_of_hydrostatic_d_pC_per_N": 0.8, "largest_longitudinal_g_mV_m_per_N": 90.2, "largest_thickness_coupling_k2_percent": 0.8, "largest_shear_thickness_coupling_k2_percent": null, "largest_clamped_film_e31f_C_per_m2": 0.3, "largest_harvesting_figure_GPa": 0.9, "e_C_per_m2": {"e15": -0.1, "e24": 0.19, "e31": -0.22, "e32": 0.02, "e33": 0.17}, "d_pC_per_N": {"d15": -5.2, "d24": 20.7, "d31": -4.6, "d32": 0.6, "d33": 4.8}, "elastic_constants_GPa": {"C11": 77.6, "C12": 26.6, "C13": 24.9, "C22": 55.1, "C23": 22.5, "C33": 55.2, "C44": 9.2, "C55": 18.9, "C66": 24.4}}, "structure": {"cell": {"a": 4.391, "b": 39.104, "c": 7.361}, "sites": [["Ba", "2a", 0, 0, 0], ["Ba", "4d", 0, 0.1134, 0.1506], ["Ba", "4d", 0, 0.1846, 0.6505], ["In", "4d", 0, 0.302, 0.6298], ["In", "4d", 0, 0.4458, 0.0092], ["Te", "4d", 0, 0.0893, 0.6524], ["Te", "4d", 0, 0.2407, 0.0633], ["S", "2b", 0, 0.5, 0.1831], ["S", "4d", 0, 0.3418, 0.8835], ["S", "4d", 0, 0.3474, 0.3977], ["S", "4d", 0, 0.4476, 0.6744]], "relaxed_in": "r²SCAN+rVV10", "starting_structure": "a measured one from the Crystallography Open Database"}, "ground_state": {"method": "r²SCAN+rVV10", "program": "dft", "energy_above_hull_meV_per_atom": 1, "magnetic_order": "none"}, "notes_on_the_results": {"notes": ["The longitudinal e is largest in size along (x, y, z) = (0.00, 0.66, 0.75), at +0.20 C/m². Of that, −0.04 comes from the electrons with the atoms held, and +0.24 from the atoms' shifts.", "A plate's most nearly longitudinal thickness vibration has a coupling k² of up to 0.8%, with the plate's normal along (x, y, z) = (0.00, 0.67, 0.75). Along it, the static permittivity with the cell held is 11.4, and the stiffness against stretching is 48 GPa. A shear thickness vibration's k² is too unsure to count as a result, since a small error in the forces would change it by more than a quarter.", "In a film that its substrate holds in the plane, the transverse coefficient e₃₁,f, which is the charge on its faces for a stretch in the plane, is up to 0.30 C/m² in size, with the film's normal along (x, y, z) = (0.00, 0.28, 0.96). With that normal, e₃₁,f is −0.30 C/m² for a stretch along (x, y, z) = (1.00, 0.00, 0.00), against −0.09 for one across that. Of the −0.30, −0.09 comes from the electrons with the atoms held, and −0.21 from the atoms' shifts, to which the vibration at 45 cm⁻¹ (41% Ba, 33% Te and 17% In, by kinetic energy) gives −0.14. The harvesting figure e₃₁,f²/ε is up to 0.9 GPa, with the normal along (x, y, z) = (0.00, 0.30, 0.96), where the film's relative permittivity is 11.6.", "In size, the largest longitudinal d is 9.3 pC/N, along (x, y, z) = (0.00, 0.75, 0.66). The largest voltage coefficient g of a plate with electrodes on its faces, which is d over the free crystal's permittivity, both along its normal, is 90.2 mV m/N, along (x, y, z) = (0.00, 0.76, 0.65). The largest shear coefficient of any cut is 20.7 pC/N in size, with the field along b, and the shear in a plane that contains the field. The hydrostatic coefficient, which is the polarisation that an equal pressure on all sides gives, is 0.8 pC/N in size. For a field along the polar axis, in whichever sense gives the larger result, the least of the three principal strain coefficients is −4.6 pC/N.", "Those oversensitive figures came out as follows: the shear k² 3.8%."]}, "run_times": {"this_property": ["r²SCAN+rVV10 finite-difference Γ-point phonons with their ground state (20 atoms, 40 k-points): 7.5 min on 16 vCPUs (AMD EPYC).", "r²SCAN DFPT permittivity and Born charges with their ground state (20 atoms, 40 k-points, 360-point k-mesh for the density and further k-points of its own for the field's response): 5.7 min on 16 vCPUs (Intel Xeon).", "r²SCAN+rVV10 single point with Berry-phase polarisation, 7 runs (20 atoms, 500 k-points): 6.4 to 8.9 min each on 16 vCPUs (AMD EPYC), summing to 53 min.", "Together these used 18 vCPU-hours."]}}